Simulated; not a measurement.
{"film": "amorphous SrTiO₃", "guest": "Cr", "charge": "+3", "method": "Plane-wave PAW DFT in our DFT code, at Γ, in fixed periodic cells with one added atom of the guest. Many starts were proposed by a learned potential, and r²SCAN found every structure here, with a cutoff of 330 eV, coarse grids and a held total spin. Energies are single points at those structures, with a free spin and the program's search for lower electronic states, in r²SCAN, r²SCAN+rVV10 and PBEsol at 570 eV, and in HSE06 and DD-PBE0 at 510 eV. (The cutoffs are smooth, and the program's warnings quote their upper ends, 10% higher.) Another method may prefer another site, spin or path than r²SCAN's. DD-PBE0 is PBE0 with 1/ε∞ of exact exchange, here 0.26. A full shell with a wide gap was tested for a magnetic state only in r²SCAN. There is no spin–orbit coupling, and no thermal or zero-point term. A cell's highest filled and lowest empty Kohn–Sham levels are given where they lie at the guest, shifted for its images, which can put them outside the gap.", "cells": "The film is modelled by 6 periodic cells, with no surface, which were chosen from 8 for a low energy and a wide gap. First the learned potential PET-MAD-S 1.6 quenched them from the melt at a median rate of about 60 K/ps, with springs to keep hot anions from pairing. r²SCAN, in an earlier build of our DFT code, then aged each by keeping whichever of over 100 local disturbances lowered it, and r²SCAN+rVV10 relaxed it to zero stress. This record uses 2 of them.", "check_against_measurements": "This film and charge haven't been checked. In the method's main check, which it missed, singly charged ions' barriers in SiO₂ and As₂Se₃ were about a quarter too low. Six looser comparisons were from 56% too low to 31% too high, and four disputed or doubtful measurements were missed by factors of 2 to 9.", "known_errors": "Cells' barriers scatter by a median 21% of their mean. A missed chain leaves a barrier too high, and a missed site too low. Searched twice as hard from another seed, 11 barriers under 2.8 eV moved by a mean of 7% (37% at worst). Higher ones are usually too high: 11 moved by a mean of 12% (39% at worst), mostly downwards. The RPA, at r²SCAN's structures, differed from 113 full shells' barriers by a mean of 4%, and VASP's r²SCAN from 14 barriers by 1%. In cells four times as large, 9 barriers at charge +1 moved by a mean of 1.4%, and 3 other saddles weren't found again. Real films have rarer and deeper traps, and other defects, than a few small cells do.", "film_alone": {"atoms_in_a_cell": {"O": 63, "Sr": 21, "Ti": 21}, "density_g_per_cm3": 4.22, "r²SCAN_permittivity_at_Γ_as_a_median_of_three_cells": {"static": 15.32, "optical": 3.8}, "gap_at_Γ_eV": {"r²SCAN": 3.57, "r²SCAN+rVV10": 3.56, "PBEsol": 3.17, "HSE06": 4.8, "DD-PBE0": 5.67}}, "definitions": "A cell's barrier is the highest top on the lowest chain of hops found that takes the guest from its lowest site to a site at least 10 Å away, and counts from the lowest site. The search, in r²SCAN, pulled the guest from the low sites in many directions, ran elastic bands between some of them, converged the saddles that mattered, and relaxed to both sides of each. The other methods were run only at the first site and r²SCAN's one or two highest tops, so they can miss their own highest. It's that atom's own barrier, with no field and no other defect. The charge is the whole cell's, and the barrier has no correction for its images. The film's strain energy is that of its atoms as they stand, with the guest taken away, over the untouched film. Its lasting change compares the last site with the first, each emptied and relaxed. Two of the film's atoms count as bonded up to 0.33 Å over their covalent radii's sum, unless both are Si, Ge, B or P and they share two or more N, O or C neighbours. A bond is listed as broken or made only if their distance also changes by over 0.5 Å, and a metal's contacts with metals, Si or Ge aren't listed.", "this_charge's_mean_energy_over_the_stablest_at_mid-gap_eV": {"r²SCAN": 0.0, "HSE06": 0.0}, "mean_barrier_eV": {"r²SCAN": 3.02, "r²SCAN+rVV10": 3.03, "PBEsol": 2.59, "HSE06": 2.94, "DD-PBE0": 2.96}, "methods_spread_percent_of_r²SCAN's": 15, "methods_agree_on_the_cells'_order": true, "rates": {"about": "log₁₀ of the rate a second of such a move, from each method's mean barrier, with an assumed prefactor of 10¹³ a second, no field, and the film and the charge unchanged. An error of 0.2 eV is 1.5 powers of ten at 400 °C.", "100 °C": {"r²SCAN": -27.8, "r²SCAN+rVV10": -27.9, "PBEsol": -22.0, "HSE06": -26.7, "DD-PBE0": -27.0, "r²SCAN's_slowest_and_fastest_cells": [-31.5, -24.1]}, "400 °C": {"r²SCAN": -9.6, "r²SCAN+rVV10": -9.7, "PBEsol": -6.4, "HSE06": -9.0, "DD-PBE0": -9.2, "r²SCAN's_slowest_and_fastest_cells": [-11.7, -7.6]}}, "by_cell": {"cell 1": {"search": "18 paths that a learned potential proposed, 545 pulls and 22 bands met 391 sites and 98 converged saddles, in 33,250 force calls, of which the last 4,550 gained little or nothing. It had gone on from a lower site that was found after it first ended.", "barrier_eV": {"r²SCAN": 3.29, "r²SCAN+rVV10": 3.3, "PBEsol": 2.85, "HSE06": 3.24, "DD-PBE0": 3.26}, "r²SCAN": {"lowest_site": {"film's_bonds_changed": {"broken": {"Sr–O": 44, "Ti–O": 15}, "made": {"Sr–O": 44, "Ti–O": 17}}, "neighbours_Å": "O 1.89, O 1.95, O 1.97, O 1.98, O 2.09, O 2.13", "guest's_Bader_charge_e": 1.82, "cell's_moment_μB": 3.0, "guest's_Hirshfeld_moment_μB": 2.57, "highest_filled_level": {"over_the_film's_valence_edge_eV": 1.06, "share_on_the_guest": 0.64}, "film's_strain_energy_eV": 7.02, "atoms_within_3.6_Å_of_the_guest_xyz": "O -0.16 1.65 0.91; O -1.43 -0.57 1.20; O 1.55 -0.50 1.11; O -1.12 0.42 -1.57; O 0.14 -2.03 -0.45; O 1.52 0.26 -1.46; Ti 1.64 -1.67 -1.34; Ti -0.96 0.80 2.65; Sr -2.33 -1.82 -1.00; Sr -0.85 3.03 -0.98; Sr -0.21 -2.46 2.25; Sr 1.95 1.75 2.25; Ti 0.85 0.63 -3.34"}, "highest_top": {"distance_from_the_lowest_site_Å": 4.9, "film's_bonds_changed_since_then": {"broken": {"Sr–O": 10, "Ti–O": 3}, "made": {"Sr–O": 10, "Ti–O": 2}}, "neighbours_Å": "O 1.74, O 1.79, O 1.81", "guest's_Bader_charge_e": 1.59, "cell's_moment_μB": 3.0, "guest's_Hirshfeld_moment_μB": 2.65, "highest_filled_level": {"over_the_film's_valence_edge_eV": 0.59, "share_on_the_guest": 0.61}, "lowest_empty_level": {"over_the_film's_valence_edge_eV": 1.97, "share_on_the_guest": 0.57}, "film's_strain_energy_eV": 7.05, "atoms_within_3.6_Å_of_the_guest_xyz": "O 0.27 -0.35 -1.68; O -1.12 -0.97 1.00; O 0.16 1.79 -0.17; Ti 1.39 1.60 -1.73; O -2.75 0.60 -0.88; O 1.47 0.90 2.47; Sr -2.14 1.68 1.36; O 2.83 0.55 -1.35; Sr 0.95 -1.56 2.64; Sr -1.61 -1.72 -2.28; Ti -2.03 -2.70 0.99; Sr 2.18 -1.75 -2.18; O -0.96 -3.40 -0.48"}, "hops": [{"top_eV": 2.62, "neighbours_at_the_top_Å": "O 1.77, O 1.80, O 1.82", "next_site_eV": 1.79, "neighbours_there_Å": "O 1.83, O 1.85, O 1.90, O 2.12", "guest_moves_Å": 2.8, "film's_largest_move_Å": 1.6, "lesser_sites_passed": 4}, {"top_eV": 2.53, "top_is": "the highest point of a pull or a band, as no saddle converged", "neighbours_at_the_top_Å": "O 1.82, O 1.85, O 1.90, O 2.12", "next_site_eV": 1.97, "neighbours_there_Å": "O 1.77, O 1.99, O 2.00, O 2.06, O 2.23", "guest_moves_Å": 1.3, "film's_largest_move_Å": 1.1}, {"top_eV": 3.14, "neighbours_at_the_top_Å": "O 1.80, O 1.86, O 1.87, O 1.88", "next_site_eV": 2.39, "neighbours_there_Å": "O 1.83, O 1.86, O 1.97, O 1.99, O 2.02", "guest_moves_Å": 2.3, "film's_largest_move_Å": 2.0, "lesser_sites_passed": 1}, {"top_eV": 3.29, "neighbours_at_the_top_Å": "O 1.74, O 1.79, O 1.81", "next_site_eV": 0.89, "neighbours_there_Å": "O 1.82, O 1.93, O 1.98, O 1.98, O 2.16", "guest_moves_Å": 3.7, "film's_largest_move_Å": 2.6, "lesser_sites_passed": 2}, {"top_eV": 2.89, "neighbours_at_the_top_Å": "O 1.81, O 1.85, O 1.93, O 1.99", "next_site_eV": 1.44, "neighbours_there_Å": "O 1.87, O 1.97, O 2.02, O 2.05, O 2.11, O 2.31", "guest_moves_Å": 5.1, "film's_largest_move_Å": 3.6, "lesser_sites_passed": 6}, {"top_eV": 3.09, "top_is": "the highest point of a pull or a band, as no saddle converged", "neighbours_at_the_top_Å": "O 1.89, O 1.95, O 1.97, O 1.98, O 2.15", "next_site_eV": 2.61, "neighbours_there_Å": "O 1.94, O 1.96, O 2.00, O 2.03, O 2.10, O 2.15", "guest_moves_Å": 2.4, "film's_largest_move_Å": 1.3, "lesser_sites_passed": 2}], "film's_bonds_changed_at_the_end": {"broken": {"Sr–O": 18, "Ti–O": 4}, "made": {"Sr–O": 15, "Ti–O": 5}}, "lasting_change_in_the_film_eV": -0.46}}, "cell 2": {"search": "6 paths that a learned potential proposed, 177 pulls and 11 bands met 136 sites and 25 converged saddles, in 8,264 force calls, of which the last 3,631 gained little or nothing.", "barrier_eV": {"r²SCAN": 2.75, "r²SCAN+rVV10": 2.77, "PBEsol": 2.33, "HSE06": 2.65, "DD-PBE0": 2.66}, "r²SCAN": {"lowest_site": {"film's_bonds_changed": {"made": {"Sr–O": 1}}, "neighbours_Å": "O 1.89, O 1.91, O 1.91, O 2.02, O 2.03", "guest's_Bader_charge_e": 1.78, "cell's_moment_μB": 3.0, "guest's_Hirshfeld_moment_μB": 2.62, "highest_filled_level": {"over_the_film's_valence_edge_eV": 0.21, "share_on_the_guest": 0.64}, "lowest_empty_level": {"over_the_film's_valence_edge_eV": 2.39, "share_on_the_guest": 0.5}, "film's_strain_energy_eV": 4.74, "atoms_within_3.6_Å_of_the_guest_xyz": "O 1.38 -0.49 1.20; O -1.27 -1.08 0.92; O 0.37 -1.40 -1.24; O 0.58 1.17 -1.54; O -0.60 1.26 1.47; Ti -0.01 -0.80 2.58; Ti 1.02 -0.36 -2.65; Ti -2.44 0.47 1.61; O -2.98 1.30 0.03; Sr -0.50 3.24 -0.01; Sr 3.53 -0.12 -0.19"}, "highest_top": {"distance_from_the_lowest_site_Å": 9.5, "film's_bonds_changed_since_then": {"broken": {"Sr–O": 7, "Ti–O": 2}, "made": {"Sr–O": 6}}, "neighbours_Å": "O 1.80, O 1.85, O 1.91, O 1.93, Sr 2.82", "guest's_Bader_charge_e": 1.71, "cell's_moment_μB": 3.0, "guest's_Hirshfeld_moment_μB": 2.57, "highest_filled_level": {"over_the_film's_valence_edge_eV": 0.82, "share_on_the_guest": 0.61}, "lowest_empty_level": {"over_the_film's_valence_edge_eV": 2.22, "share_on_the_guest": 0.48}, "film's_strain_energy_eV": 6.2, "atoms_within_3.6_Å_of_the_guest_xyz": "O -0.76 1.51 0.62; O 1.54 -0.66 0.79; O 0.53 -0.12 -1.83; O -1.78 -0.64 -0.40; O -1.29 -0.51 2.27; Ti -2.49 0.61 1.12; Sr 0.75 -2.62 -0.74; Sr -1.80 1.31 -2.06; Sr 1.50 1.60 2.20; O 2.97 1.40 -0.04; Ti 3.27 -0.48 0.06"}, "hops": [{"top_eV": 1.98, "neighbours_at_the_top_Å": "O 1.83, O 1.85, O 1.95, O 2.14, O 2.59", "next_site_eV": 1.02, "neighbours_there_Å": "O 1.88, O 1.91, O 1.92, O 1.97, O 2.08", "guest_moves_Å": 0.9, "film's_largest_move_Å": 2.2, "lesser_sites_passed": 2}, {"top_eV": 2.07, "neighbours_at_the_top_Å": "O 1.75, O 1.85, O 1.85, O 2.63", "next_site_eV": 0.95, "neighbours_there_Å": "O 1.88, O 1.89, O 2.00, O 2.04, O 2.06", "guest_moves_Å": 1.6, "film's_largest_move_Å": 1.7, "lesser_sites_passed": 4}, {"top_eV": 2.7, "neighbours_at_the_top_Å": "O 1.73, O 1.79, O 1.85", "next_site_eV": 0.65, "neighbours_there_Å": "O 1.92, O 1.93, O 1.96, O 2.02, O 2.03", "guest_moves_Å": 4.0, "film's_largest_move_Å": 0.8, "lesser_sites_passed": 6}, {"top_eV": 1.84, "neighbours_at_the_top_Å": "O 1.82, O 1.85, O 1.93, O 1.96", "next_site_eV": 0.79, "neighbours_there_Å": "O 1.92, O 1.95, O 1.96, O 1.97, O 2.06, O 2.08", "guest_moves_Å": 1.2, "film's_largest_move_Å": 1.3}, {"top_eV": 2.7, "neighbours_at_the_top_Å": "O 1.81, O 1.82, O 1.84, O 1.97", "next_site_eV": 1.82, "neighbours_there_Å": "O 1.89, O 1.92, O 1.95, O 1.95, O 1.95, Sr 3.02", "guest_moves_Å": 2.4, "film's_largest_move_Å": 1.2, "lesser_sites_passed": 2}, {"top_eV": 2.75, "neighbours_at_the_top_Å": "O 1.80, O 1.85, O 1.91, O 1.93, Sr 2.82", "next_site_eV": 1.45, "neighbours_there_Å": "O 1.90, O 1.91, O 1.91, O 1.96, O 2.13", "guest_moves_Å": 3.2, "film's_largest_move_Å": 1.0, "lesser_sites_passed": 3}], "film's_bonds_changed_at_the_end": {"broken": {"Sr–O": 4}, "made": {"Sr–O": 3}}, "lasting_change_in_the_film_eV": 0.0}}}, "run_times": ["further relaxations at one charge, in r²SCAN at the searches' cutoff, in our DFT code, 2 runs (106 atoms): 173 to 228 s each on one H100.", "a stretch of the search for hops, in r²SCAN at the searches' cutoff, in our DFT code, 7 runs (106 atoms): 661 to 2,536 s each on one H100.", "searches for saddles and their ends with a learned potential, and not DFT, 6 runs (106 atoms): 396 to 762 s each on one shared H100.", "saddles from proposed paths, in r²SCAN at the searches' cutoff, in our DFT code, 3 runs (106 atoms): 235 to 582 s each on one H100.", "relaxations of the film with the guest taken out, in r²SCAN at the searches' cutoff, in our DFT code, 3 runs (105 atoms): 374 to 980 s each on 4 vCPUs (AMD EPYC 9755).", "single points in r²SCAN, with the search for lower states, in our DFT code, 8 runs (105 to 106 atoms): 195 to 1,998 s each on 8 vCPUs (AMD EPYC 9755).", "bands that could complete a lower chain, in r²SCAN at the searches' cutoff, in our DFT code (106 atoms): 88 s on one H100.", "single points in r²SCAN, then r²SCAN+rVV10, then PBEsol, with the search for lower states, in our DFT code, 6 runs (106 atoms): 261 to 550 s each on 8 vCPUs (AMD EPYC 9755).", "single points in HSE06, then DD-PBE0, with the search for lower states, in our DFT code, 6 runs (106 atoms): 28 to 58 s each on one H100."]}